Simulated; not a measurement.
{"formula": "LaPd2Zn3", "space_group": "P6/mmm", "property": "relaxed structure and formation energy", "method": {"name": "r²SCAN", "program": "dft", "known_error": "On alloys and other crystals with few anions or none in our tests, it missed measured formation enthalpies by 0.05 eV per atom and volumes by 1.5% on average. Its competing phases and elements may have used one too. Put on one zero, their energies agreed within 0.13 meV per atom in nine of ten, but about one magnetic run in fifty ended in another state."}, "notes": ["A learned potential took the relaxation's first steps, and DFT finished it. No distortion of lower symmetry was looked for, except any that an order of spins or orbitals brings, so the crystal may be unstable against one.", "The hull is built from a list of measured and predicted phases of these elements, in the same method. Most of those were relaxed by a learned potential and then loosely by DFT, which in a few left the potential's cell as it was.", "In our tests the cohesive energies of 22 transition metals missed by 0.4 eV per atom on average, and a compound carries its elements' errors in proportion.", "The states at the Fermi level are averaged over about 0.1 eV.", "Our list of phases has no other structure of this formula, so none was compared."], "structure": {"cell": {"a": 5.412, "c": 4.276}, "sites": [["La", "1a", 0, 0, 0], ["Pd", "2c", "1/3", "2/3", 0], ["Zn", "3g", 0.5, 0, 0.5]], "relaxed_in": "r²SCAN", "before_relaxation": {"source": "a calculated one from the Open Quantum Materials Database", "space_group": "P6/mmm", "cell": {"a": 5.439, "c": 4.326}, "sites": [["La", "1a", 0, 0, 0], ["Pd", "2c", "1/3", "2/3", 0], ["Zn", "3g", 0.5, 0, 0.5]]}}, "values": {"formation_energy_eV_per_atom": -0.64, "energy_above_hull_meV_per_atom": 0, "cohesive_energy_eV_per_atom": 3.4, "band_gap_eV": 0.0, "states_at_fermi_level_per_eV_per_atom": 0.64, "unenhanced_sommerfeld_coefficient_mJ_per_K2_per_mol_of_atoms": 1.51, "density_g_per_cm3": 8.39, "volume_Å3_per_atom": 18.08, "magnetic_order": "none", "dimensions_of_bonding": 3, "is_polar": false, "nearest_neighbours_Å": {"Pd–Zn": 2.65, "La–Pd": 3.12}, "neighbours": {"La": "6 Pd at 3.12 Å and 12 Zn at 3.45 Å", "Pd": "6 Zn at 2.65 Å, 3 La at 3.12 Å and 3 Pd at 3.12 Å", "Zn": "4 Pd at 2.65 Å, 4 Zn at 2.71 Å and 4 La at 3.45 Å [icosahedron]"}, "lowest_mixture_of_other_formulas": [{"formula": "LaPd2Zn4", "space_group": "P4_2/mnm", "share_of_atoms": 0.583, "formation_energy_eV_per_atom": -0.586, "structure_is_from": "Alexandria"}, {"formula": "La2Pd5Zn5", "space_group": "Pmmm", "share_of_atoms": 0.286, "formation_energy_eV_per_atom": -0.673, "structure_is_from": "Alexandria"}, {"formula": "La3Pd4Zn4", "space_group": "Immm", "share_of_atoms": 0.131, "formation_energy_eV_per_atom": -0.721, "structure_is_from": "the Materials Project"}], "energy_above_that_mixture_meV_per_atom": -11}, "notes_on_the_results": {"notes": ["The formation energy is relative to double hcp La, fcc Pd (ferromagnetic in r²SCAN, unlike the real metal; the moments lower it by about 10 meV per atom) and hcp Zn.", "The relaxed crystal is itself among the listed phases, one built by analogy with a form of CePd₂Zn₃.", "Weak moments appear on a coarse mesh of k-points, but not on the finest."]}, "run_times": {"relaxation_and_ground_state": ["The learned potential PET-MAD, first guess at the structure, which DFT may not use (6 atoms): 14 s on 4 vCPUs (AMD EPYC).", "r²SCAN single point, 10 runs: from 9 s (6 atoms, 392 k-points, light settings) to 55 s (6 atoms, 972 k-points, spin-polarised) on 4 vCPUs (AMD EPYC), summing to 3.5 min.", "r²SCAN single point, 2 runs (12 atoms, 192 k-points, spin-polarised, light settings): 11 to 12 s each on 16 vCPUs (AMD EPYC).", "r²SCAN relaxation, 2 runs (6 atoms, 441 k-points, spin-polarised, 5 steps): 10 to 14 s each on 16 vCPUs (AMD EPYC).", "r²SCAN single point with band energies (6 atoms, 576 k-points, bands at 166 k-points): 14 s on 4 vCPUs (AMD EPYC).", "Together these used 28 vCPU-minutes."]}}